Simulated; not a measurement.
{"formula": "CuInHfS4", "space_group": "Imma", "property": "point defect", "of": {"defect": "Mg on In's site"}, "method": {"name": "r²SCAN supercell at one k-point, searched from several starting structures in PBEsol, corrected for its size, and set against HSE06's band edges", "program": "VASP 6.6.1, with our DFT code for the band edges and the permittivity, and pydefect 0.10.1 for the correction", "known_error": "Twenty-four acceptors' levels were 0.26 eV from measured ones on average, and mostly too deep; formation energies were 0.5 eV off for Schottky and Frenkel pairs, nearly all in halides, and a like calculation of neutral oxygen vacancies was 0.8 eV off."}, "notes": ["Charges from +1 to −1 were calculated, in a supercell of 56 atoms whose images lie 10.4 Å apart. There, at one mean-value k-point, away from Γ, VASP relaxed eight defect structures with PBEsol, and then, with r²SCAN, the best at each charge that the defect held. A relaxation stops, often at its first step in the second functional, once it is predicted to gain under 4 meV more in the first or 8 meV in the second, and that gain is counted. One that runs out of steps may have up to 50 meV left. The size correction (after Kumagai and Oba) uses a static permittivity of 16 to 31 by axis, from our DFT code's perturbation theory with r²SCAN. That functional gives this crystal a direct gap of only 0.54 eV, so the permittivity is a rough one, from a coarse k-mesh that avoids the points of high symmetry.", "Only the nearest neighbours are listed, so longer bonds may be left out.", "The remaining notes are on the crystal's structure and ground state.", "r²SCAN puts Cu's and Ag's filled d levels too high, so such a compound's gap is typically 0.6 to 1.1 eV too narrow, and can close."], "values": {"host_band_gap_eV": 1.3, "stable_charges": [0, -1], "transition_levels": [{"charges": "0/-1", "above_valence_band_eV": 0.02, "below_conduction_band_eV": 1.28, "kind": "shallow acceptor"}], "formation_energy_with_fermi_level_at_valence_band_top_eV": {"0": 0.77, "-1": 0.79}, "formation_energy_with_fermi_level_in_mid_gap_eV": 0.14, "growth_for_these_energies": {"favours_the_defect": "most", "chemical_potentials_from_elements_at_0_K_eV": {"Mg": -3.22, "In": -1.78}, "in_equilibrium_with": ["the phases into which the crystal would decompose, in its place", "solid CuInS₂ from the Materials Project", "solid MgS from the Materials Project", "solid Cu₂InS₃ from Alexandria"]}}, "structure": {"cell": {"a": 7.321, "b": 7.398, "c": 10.643}, "sites": [["Cu", "4e", 0, 0.25, 0.6203], ["In", "4a", 0, 0, 0], ["Hf", "4c", 0.25, 0.25, 0.25], ["S", "8h", 0, 0.0093, 0.2546], ["S", "8i", 0.2469, 0.25, 0.0085]], "relaxed_in": "r²SCAN", "starting_structure": "a calculated one from the Alexandria database"}, "ground_state": {"method": "r²SCAN", "program": "our DFT code", "energy_above_hull_meV_per_atom": 26, "magnetic_order": "none"}, "notes_on_the_results": {"notes": ["Aligned by the mean electrostatic potential, HSE06's valence-band top lies 0.60 eV below r²SCAN's, and its conduction-band bottom 0.14 eV above r²SCAN's, whose gap is 0.56 eV with the supercell's settings. These values leave out spin–orbit coupling, which hardly changes the ground state's gap. Unless it is said below, a deep level stays put while those edges move, so its depth changes by that edge's shift.", "The level (0/−1) is shallow: no deeper state of its hole was found by a search that began in PBEsol, and a hydrogen-like model with a calculated band mass of 0.61 free-electron masses binds it by roughly 0.018 eV.", "At a charge of −1, it has 6 S at 2.54 to 2.68 Å, where In had 6 S at 2.59 to 2.71 Å.", "These energies put the crystal 26 meV per atom above its competing phases of other formulas, which is within the functional's error, so it is taken as level with them, which narrows the chemical potentials' range or fixes them.", "With the Fermi level less than 0.51 eV below the conduction-band bottom its energy is below zero, so it would form until it had pushed the Fermi level back."]}, "run_times": {"this_property": ["Our DFT code, r²SCAN single point (14 atoms, 45 k-points): 16 s on 4 vCPUs (Intel Xeon).", "Our DFT code, HSE06 single point (14 atoms, 4×4×4 k-mesh): 1.7 min on 16 vCPUs (Intel Xeon).", "Our DFT code, r²SCAN single point with band energies (14 atoms, 4×4×4 k-mesh, bands at 4 k-points): 14 s on 4 vCPUs (Intel Xeon).", "Our DFT code, r²SCAN DFPT permittivity and Born charges with their ground state (14 atoms, 3×3×3 k-mesh): 4.8 min on 16 vCPUs (Intel Xeon).", "Our DFT code, r²SCAN DFPT Γ-point phonons with their ground state (14 atoms, 3×3×3 k-mesh): 13 min on 16 vCPUs (Intel Xeon).", "pydefect, finite-size charge corrections, 7 runs: 2 to 3 s each on 4 vCPUs (AMD EPYC), summing to 16 s.", "Its runs, timed or not, include those on the perfect crystal, and any on an element, but not those behind its hull of competing phases."]}}